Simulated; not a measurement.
{"formula": "La5Ir3", "space_group": "P4/ncc", "property": "Mössbauer parameters", "of": {"nucleus": "193Ir"}, "method": {"name": "r²SCAN", "program": "dft", "known_error": "These runs use's own PAW data, which differ from the ground state's."}, "notes": ["Spin–orbit coupling is left out, which can move the gradients at and beside Ir. In our tests it moved some heavy elements' by next to nothing, and Bi's in Bi₂Se₃ by over half.", "Where the asymmetry is near 1, the signs and Vzz's axis say little."], "caution": "The crystal's structure or ground state is in some doubt; see the notes after the results.", "structure": {"origin_choice": 2, "cell": {"a": 11.438, "c": 6.636}, "sites": [["La", "4b", 0.75, 0.25, 0], ["La", "16g", 0.0436, 0.157, 0.0994], ["Ir", "4c", 0.25, 0.25, 0.3635], ["Ir", "8f", 0.0964, 0.9036, 0.25]], "relaxed_in": "r²SCAN", "starting_structure": "a calculated one from the Materials Project"}, "values": {"sites": {"Ir1": {"isomer_shift_mm_per_s": 2.34, "quadrupole_splitting_mm_per_s": -1.96, "Vzz_1e21_V_per_m2": -12.7, "asymmetry": 0, "Vzz_axis": "along c (towards a neighbouring Ir)"}, "Ir2": {"isomer_shift_mm_per_s": 2.72, "quadrupole_splitting_mm_per_s": -4.0, "Vzz_1e21_V_per_m2": -23.0, "asymmetry": 0.9, "Vzz_axis": "at 84° to its shortest bond (to La)"}}, "mean_isomer_shift_mm_per_s": 2.59}, "ground_state": {"method": "r²SCAN", "program": "dft", "energy_above_hull_meV_per_atom": 0, "magnetic_order": "none"}, "notes_on_the_results": {"notes": ["The parameters are for atoms at rest. Velocities are for the γ ray of 73 keV. The splitting has the sign of eQVzz, for the ground level's tabulated quadrupole moment Q of +751 mb (Stone, IAEA, INDC(NDS)-0833, 2021). A site's number counts its element's sites in the structure's order.", "By Löwdin's projections in the DFT code, Ir1's d orbitals hold 8.10 electrons, and dxy + dx²−y² − (dxz + dyz)/2 − dz² is +0.09, with z along the axis of Vzz; Ir2's d orbitals hold 8.11 electrons, and dxy + dx²−y² − (dxz + dyz)/2 − dz² is −0.05, with z along the axis of Vzz. These counts move charge from anions to cations, so they compare only between sites with like neighbours, and to about 0.03 electron. A positive imbalance makes Vzz more positive, but uneven p orbitals, which aren't counted, often outweigh it.", "The isomer shift is against Ir metal, from the density at the nucleus by a straight line that is fitted to the measured shifts of 7 sites. So few sites make the known error itself unsure, and five of them are complex ions, which we calculated in salts of our own choice.", "The remaining notes are on the crystal's structure and ground state.", "Learned potentials relaxed some other structures of this formula and put them higher, and DFT didn't calculate them, so one may still be lower."]}, "run_times": {"this_property": ["r²SCAN single point with electric field gradients (32 atoms, 128 k-points): 4.8 min on 4 vCPUs (Intel Xeon).", "r²SCAN single point with electric field gradients on a coarser k-mesh as a check (32 atoms, 72 k-points): 2.6 min on 4 vCPUs (Intel Xeon).", "r²SCAN single point (32 atoms, 108 k-points): 69 s on 16 vCPUs (AMD EPYC).", "Together these used 48 vCPU-minutes."]}}